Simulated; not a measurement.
{"formula": "MgIr3B2", "space_group": "P6/mmm", "property": "electric field gradients and quadrupole couplings", "method": {"name": "r²SCAN", "program": "dft", "known_error": "These runs use's own PAW data, which differ from the ground state's."}, "notes": ["The gradients are for atoms at rest. Vzz is the tensor's principal value of largest size. A coupling is the size of eQVzz/h, for the isotope's tabulated quadrupole moment Q (Stone, IAEA, INDC(NDS)-0833, 2021).", "Spin–orbit coupling is left out, which can move the gradients at and beside Ir. In our tests it moved some heavy elements' by next to nothing, and Bi's in Bi₂Se₃ by over half."], "caution": "Some of these results are doubtful; see the notes after them.", "values": {"sites": {"Mg": {"Vzz_1e21_V_per_m2": -0.15, "asymmetry": 0.0, "isotope": "25Mg", "quadrupole_coupling_size_MHz": 0.739, "highest_NQR_line_MHz": 0.222}, "Ir": {"Vzz_1e21_V_per_m2": 12.6, "asymmetry": 0.39, "Vzz_axis": "at right angles to c", "isotope": "191Ir", "quadrupole_coupling_size_MHz": 248, "highest_NQR_line_MHz": 127}, "B": {"Vzz_1e21_V_per_m2": 0.1, "asymmetry": 0.0, "isotope": "11B", "quadrupole_coupling_size_MHz": 0.095, "highest_NQR_line_MHz": 0.048}}}, "structure": {"cell": {"a": 5.549, "c": 2.885}, "sites": [["Mg", "1a", 0, 0, 0], ["Ir", "3g", 0.5, 0, 0.5], ["B", "2c", "1/3", "2/3", 0]], "relaxed_in": "r²SCAN", "starting_structure": "a calculated one from the Open Quantum Materials Database"}, "ground_state": {"method": "r²SCAN", "program": "dft", "energy_above_hull_meV_per_atom": 10, "magnetic_order": "none"}, "notes_on_the_results": {"notes": ["By Löwdin's projections in the DFT code, Ir's d orbitals hold 7.98 electrons, and dxy + dx²−y² − (dxz + dyz)/2 − dz² is −0.49, with z along the axis of Vzz. These counts move charge from anions to cations, so they compare only between sites with like neighbours, and to about 0.03 electron. A positive imbalance makes Vzz more positive, but uneven p orbitals, which aren't counted, often outweigh it.", "The gradient at Ir is less sure than the known error says.", "At Mg and B, a coarser mesh of k-points may change the gradient by up to a quarter, or by 0.04 × 10²¹ V/m² where it is small."]}, "run_times": {"this_property": ["r²SCAN single point with electric field gradients (6 atoms, 6,300 k-points): 41 s on 4 vCPUs (Intel Xeon).", "r²SCAN single point with electric field gradients on a coarser k-mesh as a check (6 atoms, 3,168 k-points): 15 s on 4 vCPUs (Intel Xeon).", "r²SCAN single point (6 atoms, 1,377 k-points): 8 s on 4 vCPUs (AMD EPYC).", "Together these used 4.3 vCPU-minutes."]}}